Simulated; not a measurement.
{"formula": "Sr2MnZn2As2O2", "space_group": "I4/mmm", "property": "magnetic ground state among collinear orders", "method": {"name": "r²SCAN", "program": "dft", "known_error": "On metals of V to Ni other than oxides and halides in our tests, it told rightly whether a magnet has a net moment or is an antiferromagnet in 82 of 96, made strong magnets' net moments 14% too large on average, and gave moments to 13 of 22 that have no magnetic order. Its competing phases and elements may have used any of our builds. Put on one zero, their energies agreed within 0.13 meV per atom in nine of ten, but about one magnetic run in fifty ended in another state."}, "notes": ["The moments are spins alone, and a site's is that within a sphere whose radius is about 0.4 of its atom's shortest bond.", "Plain r²SCAN's moments in the antiferromagnetic metals that we tested were about right where the measured ones are large, but 1 to 2 μB too high where those are about 2 μB or less. Plain r²SCAN also gives moments, small or large, to many metals that have no magnetic order."], "caution": "Some of these results are doubtful; see the notes after them.", "values": {"magnetic_order": "antiferromagnetic", "kind_of_order_is_decided_in_this_method": true, "net_moment_μB_per_formula_unit": 0.0, "site_moments_μB": {"Mn": [3.92, -3.92], "O": [0.08, -0.08]}, "list_of_orders": [{"order": "the ground state's order (spins opposed in none of the Mn–Mn pairs at 4.14 Å and all at 9.75 Å)", "energy_meV_per_magnetic_atom": -5.0}, {"order": "spins opposed in none of the Mn–Mn pairs at 4.14 Å and half at 9.75 Å", "energy_meV_per_magnetic_atom": -2.5}, {"order": "parallel spins", "energy_meV_per_magnetic_atom": 0}, {"order": "spins opposed in 1/4 of the Mn–Mn pairs at 4.14 Å and 3/4 at 9.75 Å", "energy_meV_per_magnetic_atom": 7.9}, {"order": "spins opposed in all of the Mn–Mn pairs at 4.14 Å and half at 9.75 Å", "energy_meV_per_magnetic_atom": 45}]}, "structure": {"cell": {"a": 4.136, "c": 18.596}, "sites": [["Sr", "4e", 0, 0, 0.4124], ["Mn", "2a", 0, 0, 0], ["Zn", "4d", 0, 0.5, 0.25], ["As", "4e", 0, 0, 0.1692], ["O", "4c", 0, 0.5, 0]], "relaxed_in": "r²SCAN", "starting_structure": "a calculated one from the Materials Project"}, "ground_state": {"method": "r²SCAN", "program": "dft", "energy_above_hull_meV_per_atom": 10}, "notes_on_the_results": {"notes": ["By their coarse meshes of k-points, the list's energies can be several meV off.", "Spins are parallel out to 9.25 Å, and opposed in all of the Mn–Mn pairs at 9.75 Å and in all at 11.37 Å. The spins form alternating (001) layers, 9.3 Å apart. The pairs that O bridges at over 140° are Mn–O–Mn at 4.14 Å (180°), all parallel.", "This is the lowest state found from six collinear starts. The list's distances and energies, per Mn, are from rougher runs with fewer k-points, on the structure relaxed from parallel spins. With the full k-points, and relaxed only where that promised a gain, this state lies 4.9 meV per Mn below parallel spins. Relaxing this order promised next to no gain, so its structure is the one to which the parallel start relaxed. The list leaves out further states, from +41 up."]}}